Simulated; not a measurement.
{"formula": "Sc6CP3", "space_group": "P2_1/c", "property": "relaxed structure and formation energy", "method": {"name": "r²SCAN", "program": "dft", "known_error": "On compounds other than oxides and halides in our tests, it missed measured formation enthalpies by 0.06 eV per atom and volumes by 1.6% on average. Its competing phases and elements may have used any of our builds. Put on one zero, their energies agreed within 0.13 meV per atom in nine of ten, but about one magnetic run in fifty ended in another state."}, "notes": ["A learned potential took the relaxation's first steps, and DFT finished it. No distortion of lower symmetry was looked for, except any that an order of spins or orbitals brings, so the crystal may be unstable against one.", "The hull is built from a list of measured and predicted phases of these elements, in the same method. Most of those were relaxed by a learned potential and then loosely by DFT, which in a few left the potential's cell as it was.", "In our tests the cohesive energies of 22 transition metals missed by 0.4 eV per atom on average, and a compound carries its elements' errors in proportion.", "The states at the Fermi level are averaged over about 0.1 eV.", "A label such as Sc1 counts that element's sites, in the structure's order.", "Our list of phases has no other structure of this formula, so none was compared."], "values": {"formation_energy_eV_per_atom": -1.174, "energy_above_hull_meV_per_atom": 66, "cohesive_energy_eV_per_atom": 5.37, "band_gap_eV": 0.0, "states_at_fermi_level_per_eV_per_atom": 0.63, "unenhanced_sommerfeld_coefficient_mJ_per_K2_per_mol_of_atoms": 1.49, "density_g_per_cm3": 3.43, "volume_Å3_per_atom": 18.16, "magnetic_order": "none", "dimensions_of_bonding": 3, "is_polar": false, "nearest_neighbours_Å": {"Sc–C": 2.27, "Sc–P": 2.54}, "neighbours": {"Sc1": "1 C at 2.27 Å, 3 P (1 at 2.54 and 2 at 2.63 Å) and 12 Sc at 3.15 to 3.80 Å", "Sc2": "1 C at 2.32 Å, 4 P (1 at 2.55, 2 at 2.77 and 1 at 3.15 Å) and 10 Sc at 3.15 to 3.65 Å", "Sc3": "1 C at 2.28 Å, 4 P at 2.59 to 3.01 Å and 8 Sc at 3.17 to 3.47 Å", "C": "6 Sc (2 at 2.27, 2 at 2.28 and 2 at 2.32 Å)", "P1": "6 Sc (2 at 2.54, 2 at 2.55 and 2 at 2.59 Å)", "P2": "8 Sc at 2.63 to 3.15 Å"}, "lowest_mixture_of_other_formulas": [{"formula": "Sc3P2", "space_group": "Pnma", "share_of_atoms": 0.5, "formation_energy_eV_per_atom": -1.425, "structure_is_from": "the Materials Project"}, {"formula": "Sc3CP", "space_group": "Cmcm", "share_of_atoms": 0.5, "formation_energy_eV_per_atom": -1.055, "structure_is_from": "OQMD"}], "energy_above_that_mixture_meV_per_atom": 66}, "structure": {"cell": {"a": 6.02, "b": 6.848, "c": 10.537, "beta": 123.26}, "sites": [["Sc", "4e", 0.0884, 0.0493, 0.2361], ["Sc", "4e", 0.2177, 0.7011, 0.0637], ["Sc", "4e", 0.3722, 0.1659, 0.0577], ["C", "2a", 0, 0, 0], ["P", "2d", 0.5, 0, 0.5], ["P", "4e", 0.3016, 0.108, 0.7547]], "relaxed_in": "r²SCAN", "before_relaxation": {"source": "a calculated one from the Alexandria database", "space_group": "P2_1/c", "cell": {"a": 6.021, "b": 6.862, "c": 10.526, "beta": 123.11}, "sites": [["Sc", "4e", 0.0879, 0.0493, 0.2364], ["Sc", "4e", 0.2163, 0.701, 0.0639], ["Sc", "4e", 0.3727, 0.1666, 0.0582], ["C", "2a", 0, 0, 0], ["P", "2d", 0.5, 0, 0.5], ["P", "4e", 0.3021, 0.1093, 0.7554]]}}, "notes_on_the_results": {"notes": ["Through its 1 C and 3 P, Sc1 shares edges with 6 Sc, and corners with 12 Sc (Sc–C/P–Sc 84 to 180°). Through their 1 C and 4 P, Sc2 and Sc3 each share edges with 9 Sc, and corners with 13 Sc (Sc–C/P–Sc 84 to 180°).", "The formation energy is relative to hcp Sc (ferromagnetic in r²SCAN, unlike the real metal; the moments lower that metal by about 40 meV per Sc atom), graphite and black P (measured enthalpies usually start from red P or else from white P, which lies higher).", "No lower state came from starting with parallel or opposed spins."]}, "run_times": {"relaxation_and_ground_state": ["The learned potential PET-MAD, first guess at the structure, which DFT may not use (20 atoms): 15 s on 4 vCPUs (AMD EPYC).", "r²SCAN single point (20 atoms, 24 k-points, spin-polarised): 57 s on 4 vCPUs (Intel Xeon).", "r²SCAN single point, 11 runs (20 atoms): from 9 s (96 k-points, light settings) to 90 s (96 k-points, spin-polarised, light settings) on 16 vCPUs, summing to 5.6 min.", "r²SCAN relaxation (20 atoms, 120 k-points, 6 steps): 17 s on 16 vCPUs (AMD EPYC).", "r²SCAN single point with band energies (20 atoms, 120 k-points, bands at 200 k-points): 27 s on 16 vCPUs (Intel Xeon).", "Together these used 1.8 vCPU-hours."]}}